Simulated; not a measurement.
{"formula": "Sm2Co7B3", "space_group": "P6/mmm", "property": "surface energy and work function", "of": {"face": "(1 0 -1 1)", "terminations": ["B (out of CoB), with 3 Co at 0.22 Å beneath it as cut", "Co (out of CoB), with Sm at 0.48 Å beneath it as cut"]}, "method": {"name": "r²SCAN on a slab", "program": "our DFT code", "known_error": "In our r²SCAN tests on four faces of Fe and Ni, work functions were 0.25 to 1.0 eV too low, and Fe's mean surface energy matched measurement; other magnets' are untested."}, "notes": ["The slab was started in the crystal's magnetic order, and no other was tried at the face.", "The surface stress is rough: in our test on one face of a metal, it went from 0.8 to 1.9 N/m with the mesh and the thickness.", "The moments are sizes, for each element's outermost atoms, however deep those lie. Each is within a sphere whose radius is about 0.4 of its atom's shortest bond, so a change in that bond at the face changes the value by that alone.", "The cut shares one plane's atoms unevenly between the two sides, and a face that ends in a whole plane can have very different values.", "The cut breaks 29.5 Sm–Co (2.89 to 3.20 Å), 20.6 Co–Co (2.43 to 2.94 Å), 13.3 Sm–B (2.94 Å), 8.8 Co–B (2.06 to 2.08 Å) and 1.5 Sm–Sm (2.98 Å) bonds per nm², for the two new faces together.", "The slab's two sides differ, so its energy and stress are their means, and any pair of numbers is in the order of the terminations.", "The slab is bare and stoichiometric. A learned potential (PET-OMat) chose its cut and starting positions, from which r²SCAN relaxed it, with its middle held. A reconstruction may have been missed, and no other thickness was tried.", "The remaining notes are on the crystal's structure and ground state.", "Sm is calculated as trivalent, with its 4f electrons held in the core, so their moment and levels are left out. Its PAW file is pslibrary's, regenerated with an added f projector that was set by agreement with VASP.", "r²SCAN puts the magnetic metals Cr, Fe and Co too low in energy beside many of their compounds, so one that has been made can seem unstable, most of all where that element is among its competing phases.", "r²SCAN can give a metal moments that are too large, or that the real one lacks, and can choose the wrong order."], "caution": "Some of these results are doubtful; see the notes after them.", "structure": {"cell": {"a": 5.085, "c": 12.598}, "sites": [["Sm", "1a", 0, 0, 0], ["Sm", "1b", 0, 0, 0.5], ["Sm", "2e", 0, 0, 0.2637], ["Co", "2c", "1/3", "2/3", 0], ["Co", "6i", 0.5, 0, 0.154], ["Co", "6i", 0.5, 0, 0.3853], ["B", "2d", "1/3", "2/3", 0.5], ["B", "4h", "1/3", "2/3", 0.2709]], "relaxed_in": "r²SCAN", "starting_structure": "a calculated one from the Materials Project", "slab": {"atoms": 72, "thickness_A": 12.5, "surface_cell": {"a": 5.08, "b": 13.59, "gamma": 79.2}}}, "values": {"mean_surface_energy_J_per_m2": 2.27, "work_function_eV": [3.87, 3.82], "mean_tensile_surface_stress_averaged_over_directions_N_per_m": 1.3, "outer_atoms_move_out_from_slab_middle_A": [{"B": -0.23}, {"Co": -0.09}], "moment_within_spheres_of_topmost_atoms_μB": [{"Co": {"least": 1.51, "greatest": 1.9}}, {"Co": 1.15}], "their_moment_within_spheres_in_the_crystal_μB": [{"Co": {"least": 1.34, "greatest": 1.96}}, {"Co": 0.2}]}, "ground_state": {"method": "r²SCAN", "program": "our DFT code", "energy_above_hull_meV_per_atom": 56, "magnetic_order_without_4f_moments": "ferromagnetic"}, "notes_on_the_results": {"notes": ["Those differ slightly, which adds to the error of any difference between the runs, and can by itself fail a check.", "Another cut of this face gives 2.28 J/m², as the mean of its two sides."]}, "run_times": {"this_property": ["The learned potential PET-OMat, first guess at the structure, which DFT may not use (24 atoms): 10 s on 4 vCPUs (AMD EPYC).", "The learned potential PET-OMat, screening and relaxations of candidate slabs, 3 runs (at most 96 atoms): from 62 s (1 face) to 3.0 min (5 faces) on 16 vCPUs (AMD EPYC), summing to 5.3 min.", "Our DFT code, r²SCAN relaxation in a fixed cell, 4 runs (spin-polarised, cell with vacuum): from 55 s (24 atoms, 64 k-points, 5 steps) to 33 min (72 atoms, 24 k-points, 7 steps) on 16 vCPUs (Intel Xeon), summing to 68 min.", "Our DFT code, r²SCAN single point, 6 runs (spin-polarised): from 52 s (24 atoms, 121 k-points, cell with vacuum) to 43 min (72 atoms, 44 k-points, cell with vacuum) on 16 vCPUs, summing to 91 min.", "Our DFT code, r²SCAN single point (24 atoms, 726 k-points, spin-polarised): 3.0 min on 16 vCPUs (Intel Xeon).", "Together these used 45 vCPU-hours.", "These runs were for 4 cuts of its faces together."]}}